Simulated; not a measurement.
{"formula": "CaBiTi(PO4)3", "space_group": "R3c", "property": "elastic stiffness", "method": {"name": "r²SCAN, from the stresses under strains of about 1% with the atoms relaxed, at 0 K", "program": "dft", "known_error": "In our tests of r²SCAN on semiconductors and insulators without moments, the bulk modulus was typically 6% from the measured one (167 crystals), and the shear modulus 4%, mostly too high (57)."}, "notes": ["The constants are the independent ones, in Voigt's notation, with x along a and y in the plane of a and b.", "The first three moduli are a polycrystal's, as Hill's means of Reuss's and Voigt's bounds, and they give the sound speeds and the Debye temperature. The hydrostatic bulk modulus is a single crystal's, in the limit of zero pressure. The minimum conductivity is Cahill's estimate of what vibrations alone would carry in the same solid fully disordered, at high temperature, and isn't the crystal's.", "An elastically stable crystal can still have unstable vibrations.", "The values leave out spin–orbit coupling.", "The remaining notes are on the crystal's structure and ground state.", "The gap in r²SCAN is typically 20 to 30% too narrow, by our tests."], "caution": "The crystal's structure or ground state is in some doubt; see the notes after the results.", "structure": {"cell": {"a": 8.903, "c": 20.926}, "sites": [["Ca", "6a", 0, 0, 0.0086], ["Bi", "6a", 0, 0, 0.1725], ["Ti", "6a", 0, 0, 0.3504], ["P", "18b", 0.0192, 0.35, 0.4172], ["O", "18b", 0.0164, 0.1748, 0.4206], ["O", "18b", 0.0696, 0.4209, 0.3504], ["O", "18b", 0.1543, 0.4938, 0.7612], ["O", "18b", 0.1549, 0.4757, 0.4685]], "relaxed_in": "r²SCAN", "starting_structure": "a calculated one from the Materials Project"}, "values": {"bulk_modulus_GPa": 98.3, "shear_modulus_GPa": 36.0, "young_modulus_GPa": 96.2, "poisson_ratio": 0.34, "elastically_stable": true, "elastic_constants_GPa": {"C11": 180, "C12": 80.5, "C13": 61.3, "C33": 133, "C44": 27.6, "C14": 15.5}, "density_g_per_cm3": 4.04, "hydrostatic_bulk_modulus_GPa": 96.5, "bulk_modulus_bounds_GPa": [96.5, 100.0], "shear_modulus_bounds_GPa": [31.6, 40.4], "universal_anisotropy_index": 1.4, "bulk_over_shear_modulus": 2.73, "young_moduli_along_x_y_z_GPa": [117, 117, 104], "linear_compressibilities_along_x_y_z_per_TPa": [2.64, 2.64, 5.08], "longitudinal_sound_speed_km_per_s": 6.02, "transverse_sound_speed_km_per_s": 2.99, "mean_sound_speed_km_per_s": 3.35, "debye_temperature_K": 421, "minimum_lattice_thermal_conductivity_W_per_m_K": 1.2}, "ground_state": {"method": "r²SCAN", "program": "dft", "energy_above_hull_meV_per_atom": 93, "magnetic_order": "none"}, "notes_on_the_results": {"notes": ["The remaining notes are on the crystal's structure and ground state.", "The crystal's relaxation moved far from the starting structure."]}, "run_times": {"this_property": ["r²SCAN relaxation in a fixed cell for the elastic constants, 5 runs (36 atoms, 50 k-points): from 54 s (4 steps) to 7.1 min (10 steps) on 16 vCPUs (Intel Xeon), summing to 20 min."]}}